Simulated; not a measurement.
{"formula": "Mo2N", "space_group": "I4_1/amd", "property": "relaxed structure and ground state", "method": {"name": "B3LYP", "program": "dft", "in_general": "The crystal is relaxed with density functional theory in a plane-wave PAW code, using B3LYP, a hybrid functional that was fitted to molecules, with a fifth of exact exchange, with spin. DFT starts from a learned potential's guess (PET-MAD or PET-OMat) where that lies near the starting structure, and from the starting structure too where the guess goes far. A few collinear magnetic orders are tried wherever a moment survives, and the relaxation keeps the starting symmetry unless such an order lowers it. All this is at 0 K, for perfectly ordered crystals, without zero-point energy, spin–orbit coupling, a Hubbard U or long-range dispersion forces. Here r²SCAN relaxes each crystal first and searches its magnetic orders. B3LYP then relaxes it again on a coarser k-mesh, and its energy is corrected to the usual mesh by the change that r²SCAN shows between the two. In HSE06, where we tested it, that leaves an error of about 2 meV per atom in an insulator, and up to 20 in a metal. Where both functionals give a crystal no moments and a gap of over 0.15 eV, and r²SCAN shows that the coarser mesh displaces its structure, that is corrected in the same way."}, "notes": ["B3LYP began from r²SCAN's result, and ran on a coarser k-mesh. Its energy is corrected to the usual mesh by the change that r²SCAN shows between the two, which in a metal leaves it uncertain by 5 to 20 meV per atom."], "structure": {"origin_choice": 2, "cell": {"a": 4.27, "c": 8.004}, "sites": [["Mo", "8e", 0, 0.25, 0.1377], ["N", "4a", 0, 0.75, 0.125]], "relaxed_in": "B3LYP", "starting_structure": "a measured one from the Crystallography Open Database", "before_relaxation": {"space_group": "I4_1/amd", "origin_choice": 2, "cell": {"a": 4.2, "c": 8}, "sites": [["Mo", "8e", 0, 0.25, 0.133], ["N", "4a", 0, 0.75, 0.125]]}}, "values": {"volume_Å3_per_atom": 12.16, "density_g_per_cm3": 9.37, "formation_energy_eV_per_atom": -0.177, "band_gap_eV": 0.0, "magnetic_order": "none"}, "measured": ["Measured at an unlisted temperature: a = 4.200 Å and c = 8.000 Å (Monatshefte für Chemie 101, 127, 1970; COD 1541975). The relaxed volume is 3.4% larger. In the measured cell, the relaxed fractional coordinates put every atom within 0.04 Å of its measured place."], "notes_on_the_results": {"notes": ["Relaxed Mo₂N: space group I4_1/amd, 6 atoms in the primitive cell, 12.16 Å³ per atom, 9.37 g/cm³", "Neighbours: Mo has 3 N (1 at 2.10 and 2 at 2.14 Å) and 12 Mo at 2.79 to 3.07 Å. N has 6 Mo (2 at 2.10 and 4 at 2.14 Å) [NMo₆ octahedron].", "Formation energy: −0.177 eV per atom, from bcc Mo (space group Im-3m) and N₂ molecules.", "Magnetism: no moments. No lower state with moments came from a search in r²SCAN, or from a start with high spins in B3LYP.", "r²SCAN had relaxed the crystal to 11.96 Å³ per atom.", "Band gap (B3LYP): none, so it is a metal."]}, "run_times": {"this_calculation": ["r²SCAN single point, 14 runs: from 3 s (6 atoms, 432 k-points, light settings) to 18 s (6 atoms, 432 k-points, spin-polarised, light settings) on 4 vCPUs, summing to 1.9 min.", "r²SCAN relaxation, 2 runs (6 atoms): 9 s (600 k-points, 5 steps) and 13 s (1,152 k-points, 4 steps) on 4 vCPUs (Intel Xeon).", "B3LYP single point, 4 runs (6 atoms, 6×6×6 k-mesh): from 37 s to 2.0 min (spin-polarised) on 16 vCPUs, summing to 4.9 min.", "PBEsol+U single point, 3 runs (6 atoms, 32 k-points, spin-polarised): 1 to 4 s each on 4 vCPUs (AMD EPYC), summing to 7 s.", "PBEsol+U search for the lowest filling of the orbitals (6 atoms, 32 k-points, spin-polarised, light settings): 43 s on 4 vCPUs (AMD EPYC).", "B3LYP relaxation (6 atoms, 6×6×6 k-mesh, 6 steps): 61 s on 16 vCPUs (AMD EPYC).", "Together these used 1.8 vCPU-hours."]}}